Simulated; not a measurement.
{"formula": "CaAg2SiSe4", "space_group": "I222", "property": "point defect", "of": {"defect": "Si on Se's site"}, "method": {"name": "r²SCAN+rVV10 supercell at one k-point, searched from several starting structures in PBEsol, corrected for its size, and set against HSE06's band edges", "program": "VASP 6.6.1, with our DFT code for the band edges and the permittivity, and pydefect 0.10.1 for the correction"}, "notes": ["Charges from 0 to −2 were calculated, in a supercell of 48 atoms whose images lie 10.4 Å apart. There, at one mean-value k-point, away from Γ, VASP relaxed nine defect structures with PBEsol, and then, with r²SCAN+rVV10, the best at each charge that the defect held. A relaxation stops, often at its first step in the second functional, once it is predicted to gain under 4 meV more in the first or 8 meV in the second, and that gain is counted. One that runs out of steps may have up to 50 meV left. The size correction (after Kumagai and Oba) uses a static permittivity of 11.0 to 18.7 by axis.", "Only the nearest neighbours are listed, so longer bonds may be left out.", "The remaining notes are on the crystal's structure and ground state.", "r²SCAN+rVV10 puts Cu's and Ag's filled d levels too high, so such a compound's gap is typically 0.6 to 1.1 eV too narrow, and can close."], "caution": "Some of these results are doubtful; see the notes after them.", "structure": {"cell": {"a": 7.099, "b": 7.331, "c": 7.322}, "sites": [["Ag", "4g", 0, 0.2983, 0], ["Ca", "2b", 0.5, 0, 0], ["Si", "2c", 0, 0, 0.5], ["Se", "8k", 0.1851, 0.1773, 0.318]], "relaxed_in": "r²SCAN+rVV10", "starting_structure": "a calculated one, made by putting other elements into a structure from the Materials Project or the Crystallography Open Database and relaxing it with the learned potential PET-OMat"}, "values": {"host_band_gap_eV": 0.8, "stable_charges": [0, -1, -2], "further_charges_may_be_stable": true, "transition_levels": [{"charges": "0/-1", "above_valence_band_eV": null, "below_conduction_band_eV": null}, {"charges": "-1/-2", "above_valence_band_eV": 0.2, "below_conduction_band_eV": 0.6}], "formation_energy_with_fermi_level_at_valence_band_top_eV": {"0": null, "-1": 2.73, "-2": 2.94}, "formation_energy_with_fermi_level_in_mid_gap_eV": 2.13, "growth_for_these_energies": {"favours_the_defect": "most", "chemical_potentials_from_elements_at_0_K_eV": {"Si": -0.54, "Se": -0.48}, "in_equilibrium_with": ["the phases into which the crystal would decompose, in its place", "elemental Ag", "solid SiSe₂ (structure by analogy)", "solid Ag₈SiSe₆ from Alexandria"]}, "opposite_growth": {"chemical_potentials_from_elements_at_0_K_eV": {"Si": -1.49, "Se": -0.01}, "in_equilibrium_with": ["the phases into which the crystal would decompose, in its place", "solid SiSe₂ (structure by analogy)", "solid Ag₈SiSe₆ from Alexandria", "solid AgSe₂ (structure by analogy)"], "adds_to_formation_energy_eV": 1.41}, "unpaired_electrons": {"-1": 1, "-2": 0}, "capture_of_a_carrier": {"charge_before": -1, "captures": "electron", "zero_phonon_line_eV": 0.6, "relaxation_energy_eV": 0.4, "mean_phonon_energy_meV": 19, "huang_rhys_factor": null, "classical_barrier_to_nonradiative_capture_eV": 0.02, "emission_peak_if_radiative_eV": null, "emission_width_at_300_K_eV": null}}, "ground_state": {"method": "r²SCAN+rVV10", "program": "our DFT code", "energy_above_hull_meV_per_atom": 42, "magnetic_order": "none"}, "notes_on_the_results": {"notes": ["Aligned by the mean electrostatic potential, HSE06's valence-band top lies 0.30 eV below r²SCAN+rVV10's, and its conduction-band bottom 0.18 eV above r²SCAN+rVV10's, whose gap is 0.32 eV with the supercell's settings. Unless it is said below, a deep level stays put while those edges move, so its depth changes by that edge's shift.", "The level (0/−1) isn't given: a further hole may well be held like the one before it, but this method can't show how deeply. It isn't known whether the defect can turn positive.", "At a charge of −2, it has 1 Si at 2.29 Å, 3 Ag at 2.45 to 2.61 Å and 2 Ca at 3.03 to 3.19 Å, where Se had 1 Si at 2.28 Å, 2 Ag at 2.61 to 2.82 Å and 1 Ca at 3.02 Å, and one Ag atom has moved 1.2 Å towards the defect's site. At a charge of −1, with one unpaired electron and 44% of the atoms' spin on one Si and one Ag, it has 1 Si at 2.30 Å, 3 Ag at 2.44 to 2.56 Å and 2 Ca at 3.19 to 3.26 Å, where Se had 1 Si at 2.28 Å, 2 Ag at 2.61 to 2.82 Å and 1 Ca at 3.02 Å, and lies 0.3 Å off the site, and one Ag atom has moved 1.1 Å towards the defect's site.", "At a charge of 0 it or the atoms near it can rearrange, but the best such structure that was found misses being stable by 0.20 eV where it comes nearest: it has 1 Si at 2.31 Å, 3 Ag at 2.42 to 2.51 Å and 1 Ca at 3.32 Å, where Se had 1 Si at 2.28 Å, 2 Ag at 2.61 to 2.82 Å and 1 Ca at 3.02 Å, and lies 0.4 Å off the site, and 2 Ag atoms have moved 1.1 to 1.3 Å towards the defect's site.", "These energies put the crystal 42 meV per atom above its competing phases of other formulas, so it is taken as level with them, which narrows the chemical potentials' range or fixes them.", "At a charge of −1 the defect can capture an electron from the conduction-band bottom, which frees 0.60 eV. The atoms then move, by 9.6 amu^½ Å in mass-weighted distance, and give 0.40 eV to phonons, so the emission peaks at 0.20 eV. Of that relaxation, 0.12 eV is the correction for the cell's size, mostly for the ions' polarisation beyond it. The motion and its forces are only those within the cell. By the forces that set off that motion, the phonons' mean energy is 19 meV, and so the Huang–Rhys factor is 21. That makes the band 0.21 eV wide at half its height in the cold, and 0.35 eV at 300 K. The two states' parabolas cross 0.02 eV up, which is the classical barrier to capture without light. Any error in HSE06's gap passes into these energies. Stiff modes rule the phonons' mean energy, and far softer ones the atoms' motion, so that Huang–Rhys factor can't be trusted. By these energies so much of what the capture frees goes to phonons that it would hardly give light, so its peak and width are only for information. In our tests in GaN, this method's emission peaks were 0.15 to 0.9 eV too low.", "These further numbers aren't settled. By r²SCAN+rVV10's own states, at 0, −1 and −2, (0/−1) lies 0.18 eV inside the valence band.", "These numbers aren't settled, and are only for information. With the Fermi level at the valence-band top, the formation energy came out at 2.71 eV or less at a charge of 0. A bound isn't a run's energy, but that of the next charge with a weakly bound carrier added."], "on_the_method": {"known_error": "This sort of defect wasn't checked systematically, but donors' levels deeper than 0.1 eV were 0.4 eV from measured ones on average, and anion vacancies' 0.6 eV; formation energies were 0.5 eV off for Schottky and Frenkel pairs, nearly all in halides, and a like calculation of neutral oxygen vacancies was 0.8 eV off."}}, "run_times": {"this_property": ["Our DFT code, r²SCAN single point, 2 runs (8 atoms): 9 s (4×4×4 k-mesh) and 13 s (192 k-points) on 4 vCPUs (AMD EPYC).", "Our DFT code, r²SCAN single point with band energies, 2 runs (8 atoms, 108 k-points): 13 s (bands at 8 k-points) and 32 s (bands at 102 k-points) on 4 vCPUs (AMD EPYC).", "Our DFT code, HSE06 single point, 2 runs (8 atoms, 96 k-points): 8.1 to 8.9 min each on 16 vCPUs.", "Our DFT code, r²SCAN single point with band energies (8 atoms, 108 k-points, bands at 4 k-points): 13 s on 4 vCPUs (AMD EPYC).", "Our DFT code, r²SCAN DFPT Γ-point phonons, permittivity and Born charges with their ground state (8 atoms, 108 k-points, 500-point k-mesh for the density and further k-points of its own for the field's response): 3.3 min on 4 vCPUs (AMD EPYC 9R45).", "pydefect, finite-size charge corrections, 10 runs: 2 s each on 4 vCPUs, summing to 20 s.", "Its runs, timed or not, include those on the perfect crystal, and any on an element, but not those behind its hull of competing phases."]}}